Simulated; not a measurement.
{"formula": "Mg2Ti5C3", "space_group": "R-3m", "property": "orbital make-up of the electronic states", "method": {"name": "r²SCAN, with Löwdin's projections of the states", "program": "our DFT code", "known_error": "In our tests on 61 crystals, our DFT code and VASP agreed within 0.05 eV on a centre and 1 point on a share nine times in ten, but another choice of orbitals often changes a share by 10 to 60% of itself, and typically moves a centre by 0.1 eV, or by 0.3 for an early metal's d and 0.7 for a metal's p."}, "notes": ["Our DFT code projects the states on free atoms' orbitals, made orthogonal by Löwdin's method, and our own script averages over energy, so counts and shares are approximate.", "A shell's centre is the mean energy of the middle 80% of its filled states, over all its element's atoms, and its marks are the means around their 10% and 90% points. Its count includes its share of the bonds, so a formally empty shell has one too.", "Energies are from the Fermi level, and states are counted down to −17 eV. A shell may have gaps between its marks, so its centre is a mean and needn't be a level. Weight in a distant band can pull a mark far out, and the centre too.", "Densities of states are of both spins, and are converged to about 5%, except beside narrow peaks and in dips. Those at the Fermi level are averaged over about 0.1 eV, so beside a steep edge they take in its tail.", "The rest of the states lies in shells that aren't named, such as most elements' outer s, or in no orbital, as between the atoms. Most metals' empty p shells aren't projected on, so their neighbours' counts and shares take in part of that weight."], "structure": {"cell": {"a": 3.093, "c": 52.216}, "sites": [["Mg", "6c", 0, 0, 0.0953], ["Ti", "3a", 0, 0, 0], ["Ti", "6c", 0, 0, 0.1882], ["Ti", "6c", 0, 0, 0.2885], ["C", "3b", 0, 0, 0.5], ["C", "6c", 0, 0, 0.3582]], "relaxed_in": "r²SCAN", "starting_structure": "a calculated one, made by putting other elements into a structure from the Materials Project or the Crystallography Open Database and relaxing it with the learned potential PET-OMat"}, "values": {"filled_shells": {"Ti 3d": {"electrons_per_atom": 2.8, "centre_eV": -2.19, "lower_mark_eV": null, "upper_mark_eV": -0.3}, "C 2p": {"electrons_per_atom": 3.4, "centre_eV": -3.38, "lower_mark_eV": -4.9, "upper_mark_eV": -2.2}}, "states_at_the_fermi_level_per_eV_per_atom": 0.48, "mean_states_per_eV_per_atom_in_ranges_from_the_fermi_level": {"−1.5 to 0 eV": 0.58, "−0.3 to 0 eV": 0.76, "0 to 0.3 eV": 0.45, "0 to 1.5 eV": 0.52}, "shares_at_the_fermi_level_percent": {"Ti 3d": 74, "C 2p": 4, "the rest": 22}, "states_at_the_fermi_level_per_eV_per_atom_of_its_element": {"Ti 3d": 0.71, "C 2p": 0.058}}, "ground_state": {"method": "r²SCAN", "program": "our DFT code", "energy_above_hull_meV_per_atom": 32, "magnetic_order": "none"}, "notes_on_the_results": {"notes": ["Part of Ti 3d lies far down, among the s bands, which pull its lower mark down to −6.4 eV, so that isn't given as a value.", "Within 1.5 eV of the Fermi level the density of states, per eV and atom and averaged over about 0.1 eV, is highest (0.85) at −0.25 eV. Within 1.5 eV of the Fermi level it is lowest (0.19) at the lower end of that range."]}, "run_times": {"this_property": ["Our DFT code, r²SCAN single point with density of states (10 atoms, 13×13×13 k-mesh, 24×24×24 k-mesh for the density of states): 48 s on 16 vCPUs (AMD EPYC)."]}}